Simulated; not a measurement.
{"formula": "BaPtOsO6", "space_group": "P312", "property": "relaxed structure and formation energy", "method": {"name": "r²SCAN", "program": "our DFT code", "known_error": "On oxides and halides in our tests, it missed measured formation enthalpies by 0.07 eV per atom and volumes by 1% on average. Its competing phases and elements may have used any of our builds. Put on one zero, their energies agreed within 0.13 meV per atom in nine of ten, but about one magnetic run in fifty ended in another state."}, "notes": ["A learned potential took the relaxation's first steps, and DFT finished it. No distortion of lower symmetry was looked for, except any that an order of spins or orbitals brings, so the crystal may be unstable against one.", "The values with spin–orbit coupling rest on a further run, with no atom moved and the spins started along c. All the others leave it out. In our tests on six compounds, our DFT code and VASP differed by 0.01 eV per atom on average in the coupling's effect on the formation energy.", "The hull is built from a list of measured and predicted phases of these elements, in the same method. Most of those were relaxed by a learned potential and then loosely by DFT, which in a few left the potential's cell as it was.", "In our tests the cohesive energies of 22 transition metals missed by 0.4 eV per atom on average, and a compound carries its elements' errors in proportion.", "The formation energy is relative to bcc Ba, fcc Pt, hcp Os and O₂ molecules.", "Our list of phases has no other structure of this formula, so none was compared.", "Without a U, r²SCAN can turn an insulating oxide or halide with moments into a metal.", "The magnetic orders were compared without spin–orbit coupling, which is strong on Os, and can change which is lowest.", "r²SCAN can give a metal moments that are too large, or that the real one lacks, and can choose the wrong order."], "caution": "Some of these results are doubtful; see the notes after them.", "structure": {"cell": {"a": 5.296, "c": 5.659}, "sites": [["Ba", "1a", 0, 0, 0], ["Pt", "1d", "1/3", "2/3", 0.5], ["Os", "1f", "2/3", "1/3", 0.5], ["O", "6l", 0.3863, 0.0104, 0.3117]], "relaxed_in": "r²SCAN", "before_relaxation": {"source": "a calculated one from the Alexandria database", "space_group": "P312", "cell": {"a": 5.377, "c": 5.697}, "sites": [["Ba", "1a", 0, 0, 0], ["Pt", "1d", "1/3", "2/3", 0.5], ["Os", "1f", "2/3", "1/3", 0.5], ["O", "6l", 0.387, 0.0106, 0.3109]]}}, "values": {"formation_energy_eV_per_atom": -1.455, "energy_above_hull_meV_per_atom": 29, "cohesive_energy_eV_per_atom": 5.11, "band_gap_eV": 0.0, "states_at_fermi_level_per_eV_per_atom": 0.16, "unenhanced_sommerfeld_coefficient_mJ_per_K2_per_mol_of_atoms": 0.37, "density_g_per_cm3": 7.47, "volume_Å3_per_atom": 15.27, "magnetic_order": "ferromagnetic", "kind_of_order_is_decided_in_this_method": false, "net_moment_μB_per_formula_unit": 2.0, "formation_energy_with_spin_orbit_eV_per_atom": -1.473, "band_gap_with_spin_orbit_eV": 0.0, "states_at_fermi_level_with_spin_orbit_per_eV_per_atom": 0.19, "dimensions_of_bonding": 3, "is_polar": false, "nearest_neighbours_Å": {"Os–O": 1.93, "Pt–O": 2.0, "Ba–O": 2.68}, "neighbours": {"Ba": "6 O at 2.68 Å [BaO₆ octahedron, angles 81 to 100°]", "Pt": "6 O at 2.00 Å [PtO₆ octahedron, angles 76 to 97°]", "Os": "6 O at 1.93 Å [OsO₆ octahedron, angles 80 to 96°]", "O": "1 Os at 1.93 Å, 1 Pt at 2.00 Å (Os–O–Pt 102°) and 1 Ba at 2.68 Å"}, "shortest_distances_of_other_pairs_Å": {"Pt–Os": 3.06}, "lowest_mixture_of_other_formulas": [{"formula": "PtO2", "space_group": "Pnnm", "share_of_atoms": 0.333, "formation_energy_eV_per_atom": -0.625, "structure_is_from": "the Materials Project"}, {"formula": "BaOs2O6", "space_group": "P-1", "share_of_atoms": 0.333, "formation_energy_eV_per_atom": -1.703, "structure_is_by_analogy": true}, {"formula": "Ba2OsO6", "space_group": "P-3m1", "share_of_atoms": 0.333, "formation_energy_eV_per_atom": -2.123, "structure_is_from": "our own calculations"}], "energy_above_that_mixture_meV_per_atom": 29}, "notes_on_the_results": {"notes": ["The states at the Fermi level are averaged over about 0.1 eV. Its bands overlap so little that this average may be what gives it most of them, so they and the Sommerfeld coefficient are only rough.", "Through its 6 O, Ba shares corners with 6 Pt and 6 Os. Through its 6 O, Pt shares edges with 3 Os, and corners with 6 Ba. Through its 6 O, Os shares edges with 3 Pt, and corners with 6 Ba.", "The magnetic order is undecided, since the lowest states are too close to rank with confidence.", "A distortion to a lower symmetry strains the crystal by up to 1.3% and shifts atoms by up to 0.04 Å, which is averaged out in the structure that is given. Before that averaging, Os has 6 O (2 at 1.90, 2 at 1.94 and 2 at 1.95 Å).", "It has no gap, as the valence and conduction bands overlap, by at least 0.13 eV.", "With spin–orbit coupling it has no gap, as the valence and conduction bands, of both spins together, overlap by at least 0.10 eV. Without it there is none, as they overlap by at least 0.13 eV. The two overlaps come from different k-points, so a change in them needn't all be the coupling's."]}, "run_times": {"relaxation_and_ground_state": ["The learned potential PET-MAD, first guess at the structure, which DFT may not use (9 atoms): 12 s on 4 vCPUs (AMD EPYC).", "Our DFT code, r²SCAN single point, 13 runs (9 atoms): from 11 s (294 k-points, light settings) to 43 s (150 k-points, spin-polarised, light settings) on 4 vCPUs (Intel Xeon), summing to 6.0 min.", "Our DFT code, r²SCAN single point, 20 runs (spin-polarised): from 5 s (18 atoms, 147 k-points, light settings) to 73 s (36 atoms, 192 k-points) on 16 vCPUs, summing to 7.9 min.", "Our DFT code, r²SCAN relaxation, 5 runs (spin-polarised): from 18 s (9 atoms, 7×7×7 k-mesh, 4 steps) to 2.6 min (36 atoms, 64 k-points, 11 steps) on 16 vCPUs (Intel Xeon), summing to 5.5 min.", "Our DFT code, r²SCAN single point with band energies, 4 runs (9 atoms, 672 k-points, spin-polarised): from 25 s (bands at 28 k-points) to 58 s (bands at 438 k-points) on 16 vCPUs (Intel Xeon), summing to 2.8 min.", "Our DFT code, r²SCAN single point with density of states (9 atoms, 180 k-points, 1,440-point k-mesh for the density of states, spin-polarised): 36 s on 16 vCPUs (Intel Xeon).", "Our DFT code, r²SCAN+SOC single point with density of states (9 atoms, 180 k-points, 1,440-point k-mesh for the density of states): 2.3 min on 16 vCPUs (Intel Xeon).", "Our DFT code, r²SCAN+SOC single point with band energies (9 atoms, 180 k-points, bands at 19 k-points): 39 s on 16 vCPUs (Intel Xeon).", "Together these used 5.7 vCPU-hours."]}}